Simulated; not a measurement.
{"formula": "MoPt2", "space_group": "Immm", "property": "electron–phonon coupling and superconductivity", "method": {"name": "Harmonic phonons and their coupling to the electrons by linear response in PBEsol, with spin–orbit coupling, and then the isotropic Eliashberg equations, with an assumed μ* of 0.13, the conventional value (arXiv:cond-mat/9604124), which we take at the phonons' root mean square energy", "program": "dft", "known_error": "In our tests on 11 heavy superconductors it gave 0.4 to 3.4 times the measured transition temperatures, and typically 0.8 times."}, "notes": ["The mesh of phonons stands for a supercell 12 Å wide. The electrons' smearing of 0.4 eV, with which the phonons were calculated, can hide a weak charge-density wave. For the sums over the Fermi surface, the phonons and their coupling were interpolated onto a much denser mesh.", "Our own script gets the gap at 0 K, which is Δ and not 2Δ, from the isotropic transition by Mitrović's fit, the coherence length from that gap, and the penetration depth from λ and the plasma energy, as means over directions for a crystal without defects.", "It's in PBEsol since the DFT code's linear response in r²SCAN doesn't take spin–orbit coupling."], "caution": "Some of these results are doubtful; see the notes after them.", "values": {"electron_phonon_coupling_lambda": 0.44, "lambda_by_the_element_that_moves": {"Mo": 0.17, "Pt": 0.27}, "three_lowest_branches_share_of_lambda_percent": 42, "most_strongly_coupled_share_of_the_zone_that_gives_half_of_lambda_percent": 35, "superconducting_temperature_K": 0.59, "superconducting_temperature_at_other_mu_star_K": {"0.10": 1.2, "0.16": 0.23}, "superconducting_temperature_anisotropic_K": 1.8, "superconducting_temperature_by_mcmillans_formula_K": 0.66, "superconducting_temperature_by_allen_and_dynes_formula_K": 0.67, "superconducting_gap_meV": 0.09, "gap_spread_percent": 190, "london_penetration_depth_nm": 42, "coherence_length_nm": 870, "sommerfeld_coefficient_with_phonon_enhancement_mJ_per_K2_per_mol_of_formula_units": 6.3, "states_of_both_spins_at_fermi_level_per_eV_per_atom": 0.62, "plasma_energy_eV": 5.6, "root_mean_square_fermi_speed_1e6_m_per_s": 0.54, "coupling_weighted_logarithmic_mean_phonon_energy_meV": 17, "coupling_weighted_root_mean_square_phonon_energy_meV": 19, "lambda_times_mean_square_phonon_energy_meV2": 150, "phonon_energy_below_which_half_of_lambda_lies_meV": 18, "highest_phonon_energy_meV": 29}, "structure": {"cell": {"a": 2.761, "b": 3.952, "c": 8.308}, "sites": [["Mo", "2a", 0, 0, 0], ["Pt", "4i", 0, 0, 0.3367]], "relaxed_in": "r²SCAN", "starting_structure": "a calculated one from the Materials Project"}, "ground_state": {"method": "r²SCAN", "program": "dft", "energy_above_hull_meV_per_atom": 0, "magnetic_order": "none"}, "notes_on_the_results": {"notes": ["A separate calculation in r²SCAN, without spin–orbit coupling, found an imaginary harmonic phonon, of 12.7i meV. So the crystal may distort, or its softest phonons may depend much on the method or the meshes, and these values may be well off.", "The values aren't for the structure given, but for the one to which it relaxes again in PBEsol without spin–orbit coupling, where its volume is 1.6% smaller.", "The anisotropic transition temperature is from equations that let the gap vary over the Fermi surface, and follow the density of states away from the Fermi level. At a quarter of that temperature, the middle 90% of the states at the Fermi level have gaps of 0.07 to 0.38 meV, a spread of 186% of their mean.", "With an eighth of the points on the mesh for the Fermi surface, λ comes out within 1%, and the transition within 0.1 K. The full mesh's density of states is within 3% of the converged one. The phonons' own mesh wasn't refined. At q = (0, 0.5, 0.5) and q = (0.5, 0.5, 0) in the reciprocal axes of the cell that is given, where a distortion would double the primitive cell, the phonons are merely interpolated, so an instability there could be missed."]}, "run_times": {"this_property": ["PBEsol single point (3 atoms, 192 k-points): 5 s on 4 vCPUs (AMD EPYC).", "PBEsol relaxation (3 atoms, 960 k-points, 6 steps): 11 s on 4 vCPUs (AMD EPYC).", "PBEsol relaxation (3 atoms, 4,608 k-points, 4 steps): 13 s on 16 vCPUs (AMD EPYC).", "PBEsol+SOC DFPT electron–phonon coupling with its ground state, Boltzmann resistivity and Eliashberg equations (3 atoms, 972 k-points, 36-point q-mesh, 18,432-point fine k- and q-mesh): 91 min on 60 vCPUs (Intel Xeon).", "Together these used 91 vCPU-hours."]}}